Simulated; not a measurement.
{"formula": "Cs2BaCeO4", "space_group": "P2/m", "property": "refractive index and optical absorption", "method": {"name": "r²SCAN by independent particles, moved to HSE06's gap, without excitons, local fields, phonons or spin–orbit coupling", "program": "dft", "known_error": "In our tests on 54 crystals with direct gaps over 1.2 eV, it missed the refractive index measured below the gap by 3% on average, while Abbe numbers were about a quarter too high, and absorption near the edge was often only half the measured."}, "notes": ["r²SCAN misplaces the f levels of Ce, so the transitions from or to them are unreliable.", "The onsets share the error of HSE06's gap. In our three tests on gaps that end in an empty f level, HSE06 without spin–orbit coupling lay 0 to 1.1 eV above the measured optical gap.", "The remaining notes are on the crystal's structure and ground state.", "The gap in r²SCAN is typically 20 to 30% too narrow, by our tests."], "caution": "Some of these results are doubtful; see the notes after them.", "values": {"refractive_index_at_long_wavelengths": 1.93, "electronic_permittivity": 3.71, "refractive_index_at_589_nm": 1.98, "refractive_index_at_589_nm_by_polarisation": {"at 40° from c": 1.9, "along b": 1.98, "at 21° from a": 2.04}, "birefringence_at_long_wavelengths": 0.121, "birefringence_at_589_nm": 0.135, "abbe_number": 25, "onset_of_direct_absorption_at_1_per_μm_eV": 3.94, "onset_above_band_gap_eV": 0.37, "onset_of_direct_absorption_at_10_per_μm_eV": 4.28, "direct_absorption_at_589_nm_per_μm": 0, "efficiency_of_an_ideal_solar_cell_0.5_μm_thick_by_direct_absorption_percent": 0.1}, "structure": {"cell": {"a": 6.682, "b": 3.763, "c": 7.237, "beta": 108.98}, "sites": [["Cs", "1a", 0, 0, 0], ["Cs", "1e", 0.5, 0.5, 0], ["Ba", "1f", 0, 0.5, 0.5], ["Ce", "1g", 0.5, 0, 0.5], ["O", "2m", 0.282, 0, 0.6684], ["O", "2n", 0.3024, 0.5, 0.3256]], "relaxed_in": "r²SCAN", "starting_structure": "a calculated one from the Alexandria database"}, "ground_state": {"method": "r²SCAN", "program": "dft", "energy_above_hull_meV_per_atom": 21, "magnetic_order": "none"}, "notes_on_the_results": {"notes": ["Every transition is moved up by 1.37 eV, which makes the least direct gap 3.71 eV, as in HSE06. The band gap in HSE06 is 3.57 eV, and without phonons nothing is absorbed between the two.", "The transition across r²SCAN's least direct gap, at Γ, is forbidden or nearly so: its Kane energy 2|p|²/m is under 0.01 eV. The first transition at that point whose mean Kane energy is 1 eV or more lies 2.18 eV higher.", "Some polarisation reaches 1 per μm at 3.91 eV, and at 4.03 eV all of them do, a spread of 0.12 eV. The first polarisation lies along b and the last at 24° from c, 90° apart.", "Up to 11 eV, the mean ε₂, smoothed by 0.1 eV, has peaks of 2.1 at 4.9 eV, 2.9 at 6.0 eV and 4.0 at 10.0 eV.", "Spin–orbit coupling, which is left out, narrows the least direct gap by 0.07 eV, and may move the onsets by as much.", "The remaining notes are on the crystal's structure and ground state.", "The crystal lies 21 meV per atom above another structure of this formula, one from our own calculations in space group C2/m."]}, "run_times": {"this_property": ["HSE06 single point with band energies (8 atoms, 54 k-points, bands at 7 k-points): 2.0 min on 16 vCPUs (Intel Xeon).", "r²SCAN single point with independent-particle optics (8 atoms, 100 k-points, 50-point k-mesh for the optics, 83 bands, k·p interpolation between the k-points): 37 s on 4 vCPUs (Intel Xeon).", "r²SCAN single point with independent-particle optics (8 atoms, 100 k-points, 1 k-point for the optics, 31 empty bands): 15 s on 4 vCPUs (Intel Xeon).", "Together these used 35 vCPU-minutes."]}}